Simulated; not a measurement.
{"material": "amorphous Si₀.₉Sc₀.₁O₁.₉₅ on monolayer WS₂", "family": "amorphous insulators on monolayer channels", "design": {"channel": "WS2", "host": "Si", "guest": "Sc", "share": 0.1, "nitrogen": 0}, "what": "band alignment of amorphous Si₀.₉Sc₀.₁O₁.₉₅ and monolayer WS₂, as the mean of 7 stacks", "method": "A stack is periodic, with one perfect trigonal prismatic sheet of 12 formula units between the two faces of a film of the insulator. The film was melted and quenched alone by the learned potential PET-MAD, with every mass set to 25 u, and four hydrogens on each face, which extra anions balance (two H₂O in an oxide). Restraints kept it within 21 Å, the anions apart, and each hydrogen on an anion near its face. That potential, with D3's dispersion, laid the sheet on the film and set the stack's height. Then r²SCAN+rVV10 relaxed its atoms for up to about eight steps at Γ, and r²SCAN at one other k-point lined up the sheet and the film's middle by the potentials at their atoms. The insulator's edges are medians over 6 cells of the glass alone, which PET-MAD quenched and r²SCAN relaxed. They are from PBE0 with 1/ε∞ of exact exchange, in one snapshot of PET-MAD's zero-point and 300 K vibrations. The sheet is cut from the 2H crystal, as r²SCAN+rVV10 relaxes that. Its edges are the free sheet's in HSE06, each moved as spin–orbit coupling moves r²SCAN's. The code is our DFT code, but for the crystal, the spin–orbit shifts and the glass's ε∞, which are VASP's. VASP is version 6.6.1, in our patched build r9 for the channel, and its unpatched build for the permittivity. Stacks and cells of the glass are tested by their structures, with limits of our own, and those that fail are left out of the means. A stack fails if its film flew apart in the melt, if its film is polarised, if it holds a molecule of N₂, or if it partly crystallised. A cell of the glass fails for either of the last two reasons, and also counts as partly crystallised if neighbouring cations' bond-order vectors q₆ overlap by over 0.5 on average. One with a bond between two anions is also run in r²SCAN on 2×2×2 k-points, and fails unless it has a gap of at least 0.5 eV there. Any that fail several tests are counted under only one. The method's own check against measurements was made without these tests. A film counts as polarised if its ions' formal charges, such as −2 for O, add up to a dipole of over 15 e Å, or if its potential varies by over 1 eV with depth. That potential is r²SCAN's at the atoms, less the bulk glass's, averaged over each of six layers 3 Å deep, and without the part that the two surfaces share in the median of this design's films. In 3 of the 6 cells of the glass that count, the conduction edge passes over a different number of empty levels in the snapshot than at rest, so its shift with the vibrations is partly a change of level. The optical permittivity is from r²SCAN in VASP.", "check_against_measurements": {"summary": "This method failed its check, against 20 barriers for holes by photoemission on MoS₂ and WS₂ of one or more layers. A change of insulator was 1.31 eV off (root mean square), where 0.5 was allowed and predicting no change gives 1.28. The values were 1.0 eV off, and the worst, one each of TiO₂ and ZnO, 2.5 eV. Three changes of channel on silica were 0.95 eV off, against 0.57. Six conduction edges by internal photoemission were from 0.4 eV too low to 1.4 eV too high. These figures are from before hydrogen was tethered to the anions in the melt. The channel's gap, which the barrier for electrons subtracts, is unchecked, as are the density, the permittivity and the bonds.", "properties": {}}, "caveats": ["A stack has a gap if r²SCAN gives it over 0.3 eV at its one k-point. The others are averaged in, and the mean is unsound if they are the majority.", "By our own rule, a cell is partly crystallised if its cations' strongest Bragg peak is over half a perfect crystal's. Glassy ones have 0.15 to 0.4 of it, and some lie between.", "The hybrid's gaps of these glasses can miss those of real films by about 2 eV either way. Silica's is 9.9 eV against a measured 8.9 (Afanas'ev and Stesmans, 2000).", "The quick quench leaves defects in some films, such as molecules of water, or silicon with under four anions."], "caution": "Some of these results are doubtful; see the notes after them.", "against_photoemission": "This very pair wasn't compared. In the check's SiO₂ on monolayer WS₂, the barrier for holes is 0.97 eV above one group's measured value. In the check's SiO₂ on multilayer WS₂, the insulator's conduction edge over the channel's valence edge is 0.59 eV above one group's measured value, and the barrier for holes is 0.85 eV above one group's measured value. This design may miss by another amount.", "percent_of_stacks_with_a_gap": 100.0, "channel_gap_ev": 2.09, "values": {"electron_barrier_ev": 2.658, "hole_barrier_ev": 4.379, "insulator_gap_ev": 9.126, "density_g_cm3": 2.341, "optical_permittivity": 2.259}, "standard_errors_of_sampling": {"electron_barrier_ev": 0.332, "hole_barrier_ev": 0.238, "insulator_gap_ev": 0.212, "density_g_cm3": 0.038, "optical_permittivity": 0.028}, "standard_deviation_between_stacks_ev": 0.586, "with_the_glass_edges_from": {"r2scan": {"electron_barrier_ev": 1.566, "hole_barrier_ev": 2.109}, "hse06": {"electron_barrier_ev": null, "hole_barrier_ev": 2.952}, "dielectric_dependent_pbe0_at_rest": {"electron_barrier_ev": 2.896, "hole_barrier_ev": 4.699}}, "tests_of_the_structures": {"stacks": {"calculated": 16, "passed": 7, "polarised": 9}, "cells_of_the_glass": {"calculated": 6, "passed": 6}}, "estimate_for_four_sheets": {"how": "No such stack was calculated. Four free sheets' edges are placed by the potentials at their outermost sheet's atoms, in the monolayer's line-up. They are from a 6×6 k-mesh, which can widen the gap by about 0.1 eV.", "electron_barrier_ev": 2.693, "hole_barrier_ev": 4.76, "channel_gap_ev": 1.674}, "definitions": "The barrier for holes is the channel's valence edge less the insulator's, and that for electrons is the insulator's conduction edge less the channel's. By our own rule, the glass's valence edge passes over one filled level for every 20 anions, which in oxides usually puts it 0.2 to 0.7 eV under the highest, and with nitrogen can put it further. Its conduction edge passes over up to as many empty levels that are spread over fewer than ten atoms.", "notes_on_the_results": {"caveats": ["The barriers rest on the dipoles of the film's faces, which the potential and the assumed amount of hydrogen set, and the standard errors leave that out. The potential feels no long-range field, and nothing keeps a film unpolarised. So a stack's barriers are for the film's middle, between faces whose own can differ by up to 1 eV in the stacks that count. An insulator that is grown on a sheet may meet it quite differently, and its screening of the sheet's gap isn't included."], "why_null": "Values of electron_barrier_ev that aren't known to be sound are left out."}, "run_times": ["r²SCAN and HSE06 on the channel in our DFT code, 2 runs (3 to 12 atoms): 22 to 28 s each on 16 vCPUs (AMD EPYC, Intel Xeon).", "melt, quench and vibrations of the glass with PET-MAD, 6 runs (115 atoms): 929 to 3,135 s each on 4 vCPUs (AMD EPYC, Intel Xeon).", "r²SCAN relaxation of the glass in our DFT code, 6 runs (115 atoms): 183 to 496 s each on 16 vCPUs (AMD EPYC, Intel Xeon).", "levels of the glass in our DFT code, once with HSE06 and twice with dielectric-dependent PBE0, 6 runs (115 atoms): 244 to 432 s each on 16 vCPUs (AMD EPYC, Intel Xeon).", "melt and quench of the film with PET-MAD, 16 runs (139 atoms): 1,006 to 2,471 s each on 4 vCPUs (AMD EPYC, Intel Xeon).", "relaxation of the sheet on the film with PET-MAD and D3, 16 runs (175 atoms): 314 to 818 s each on 4 vCPUs (AMD EPYC, Intel Xeon).", "r²SCAN+rVV10 relaxation of the stack in our DFT code, 16 runs (175 atoms): 59 to 220 s each on 16 vCPUs (AMD EPYC, Intel Xeon)."]}